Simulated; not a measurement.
{"formula": "Zr3IrAu2Zn3", "space_group": "P-62m", "property": "relaxed structure and formation energy", "method": {"name": "r²SCAN", "program": "our DFT code", "known_error": "On alloys and other crystals with few anions or none in our tests, it missed measured formation enthalpies by 0.05 eV per atom and volumes by 1.5% on average. Its competing phases and elements may have used any of our builds. Put on one zero, their energies agreed within 0.13 meV per atom in nine of ten, but about one magnetic run in fifty ended in another state."}, "notes": ["A learned potential took the relaxation's first steps, and DFT finished it. No distortion of lower symmetry was looked for, except any that an order of spins or orbitals brings, so the crystal may be unstable against one.", "The values with spin–orbit coupling rest on a further run, with no atom moved. All the others leave it out. In our tests on six compounds, our DFT code and VASP differed by 0.01 eV per atom on average in the coupling's effect on the formation energy.", "The hull is built from a list of measured and predicted phases of these elements, in the same method. Most of those were relaxed by a learned potential and then loosely by DFT, which in a few left the potential's cell as it was.", "In our tests the cohesive energies of 22 transition metals missed by 0.4 eV per atom on average, and a compound carries its elements' errors in proportion.", "The states at the Fermi level are averaged over about 0.1 eV.", "The formation energy is relative to ω-Zr (lower in r²SCAN than its usual form), fcc Ir, fcc Au and hcp Zn.", "Our list of phases has no other structure of this formula, so none was compared."], "values": {"formation_energy_eV_per_atom": -0.55, "energy_above_hull_meV_per_atom": 78, "cohesive_energy_eV_per_atom": 4.49, "band_gap_eV": 0.0, "states_at_fermi_level_per_eV_per_atom": 0.51, "unenhanced_sommerfeld_coefficient_mJ_per_K2_per_mol_of_atoms": 1.2, "density_g_per_cm3": 11.1, "volume_Å3_per_atom": 17.56, "magnetic_order": "none", "formation_energy_with_spin_orbit_eV_per_atom": -0.571, "band_gap_with_spin_orbit_eV": 0.0, "states_at_fermi_level_with_spin_orbit_per_eV_per_atom": 0.47, "dimensions_of_bonding": 3, "is_polar": false, "nearest_neighbours_Å": {"Ir–Zn": 2.67, "Au–Zn": 2.71, "Zr–Ir": 2.76}, "neighbours": {"Zr": "1 Ir at 2.76 Å, 4 Au at 2.88 Å, 6 Zn (4 at 2.98 and 2 at 3.08 Å) and 2 Zr at 3.25 Å", "Ir": "6 Zn at 2.67 Å and 3 Zr at 2.76 Å", "Au": "3 Zn at 2.71 Å, 6 Zr at 2.88 Å and 2 Au at 3.25 Å", "Zn": "2 Ir at 2.67 Å, 2 Au at 2.71 Å, 6 Zr (4 at 2.98 and 2 at 3.08 Å) and 2 Zn at 3.25 Å"}, "shortest_distances_of_other_pairs_Å": {"Ir–Ir": 3.25}, "lowest_mixture_of_other_formulas": [{"formula": "ZrAuZn", "space_group": "P6_3/mmc", "share_of_atoms": 0.667, "formation_energy_eV_per_atom": -0.536, "structure_is_from": "Alexandria"}, {"formula": "ZrIrZn", "space_group": "Cmcm", "share_of_atoms": 0.333, "formation_energy_eV_per_atom": -0.81, "structure_is_from": "Alexandria"}], "energy_above_that_mixture_meV_per_atom": 78}, "structure": {"cell": {"a": 7.49, "c": 3.252}, "sites": [["Zr", "3f", 0.3684, 0, 0], ["Ir", "1a", 0, 0, 0], ["Au", "2d", "1/3", "2/3", 0.5], ["Zn", "3g", 0.717, 0, 0.5]], "relaxed_in": "r²SCAN", "before_relaxation": {"source": "a calculated one from the Open Quantum Materials Database", "space_group": "P-62m", "cell": {"a": 7.591, "c": 3.228}, "sites": [["Zr", "3f", 0.3646, 0, 0], ["Ir", "1a", 0, 0, 0], ["Au", "2d", "1/3", "2/3", 0.5], ["Zn", "3g", 0.7136, 0, 0.5]]}}, "notes_on_the_results": {"notes": ["No lower state came from starting with parallel or opposed spins. The first, coarse run had moments, which died in the relaxation."]}, "run_times": {"relaxation_and_ground_state": ["The learned potential PET-MAD, first guess at the structure, which DFT may not use (9 atoms): 10 s on 4 vCPUs (AMD EPYC).", "Our DFT code, r²SCAN single point, 11 runs: from 7 s (9 atoms, 300 k-points, light settings) to 84 s (9 atoms, 275 k-points, spin-polarised, light settings) on 4 vCPUs, summing to 5.7 min.", "Our DFT code, r²SCAN single point, 3 runs (18 atoms, spin-polarised, light settings): from 49 s (216 k-points) to 1.7 min (198 k-points) on 16 vCPUs (Intel Xeon), summing to 3.9 min.", "Our DFT code, r²SCAN relaxation, 3 runs (9 atoms): from 19 s (735 k-points, 4 steps) to 31 s (300 k-points, spin-polarised, 6 steps) on 16 vCPUs (Intel Xeon), summing to 76 s.", "Our DFT code, r²SCAN single point with band energies (9 atoms, 324 k-points, bands at 144 k-points): 18 s on 16 vCPUs (Intel Xeon).", "Our DFT code, r²SCAN single point with density of states (9 atoms, 144 k-points, 1,152-point k-mesh for the density of states): 33 s on 4 vCPUs (Intel Xeon).", "Our DFT code, r²SCAN+SOC single point with density of states (9 atoms, 144 k-points, 1,152-point k-mesh for the density of states): 43 s on 16 vCPUs (Intel Xeon).", "Together these used 2.1 vCPU-hours."]}}